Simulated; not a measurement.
{"series": "recombinative desorption, as the cover of the other sites changes (reaction: H* + Cl* → HCl(g); crystal: Ge; face: (001)-2×1; at the two atoms of one dimer (Ge–H and Sn–Cl))", "what_changes": "the cover of the other sites", "about": "These values are gathered from the members' own records, and the series may have further members that aren't given here. A pair of members is compared in the methods that have both. The methods disagree on it if two put it in opposite orders, each by more than any stated margin, and it's otherwise too close to tell if one is within that margin. Signs are counted likewise. A percentage is null where the mean size is within the margin. Agreement between methods doesn't show that they're right.", "quantities": [{"quantity": "the barrier from the lowest earlier minimum on the surface to the saddle, in eV", "methods_and_checks": [{"for": ["H"], "about": "Plane-wave PAW DFT on slabs in the DFT code, with no zero-point terms. A learned potential proposed the structures, r²SCAN+rVV10 converged them, and any other method is a single point on those. This sort of step missed our check against measurements. Against 6 measured barriers to the desorption of H₂ from Si, Ge and diamond, and of HCl and HBr from Ge, with zero-point terms added and the lowest of our mechanisms for each, r²SCAN+rVV10 was off by 0.33 eV on average (15% of their mean size), and too high in 4. On the same structures the error was 0.34 eV (15%) in HSE06-D3(BJ), 0.43 eV (19%) in rev-vdW-DF2, 0.49 eV (21%) in RPBE. Of 8 differences over 0.3 eV between those cases, r²SCAN+rVV10 had the right sign in 8, and was off by 0.63 eV (39%) on average. Most of the references rest on desorption peaks with an assumed prefactor, and are uncertain by about 15%. The largest misses, on diamond, are each for one mechanism. RPBE has no dispersion term, so can put a state that dispersion binds, as it does a large adsorbed molecule, far too high. The methods' agreement is therefore also counted without it. A value “on a cluster” is a hybrid's on the slab, corrected to the named method on a cluster that is cut from it, and so isn't independent of that hybrid's."}, {"for": ["none"], "about": "Plane-wave PAW DFT on slabs in the DFT code, with no zero-point terms. A learned potential proposed the structures, r²SCAN+rVV10 converged them, and any other method is a single point on those. This sort of step missed our check against measurements. Against 6 measured barriers to the desorption of H₂ from Si, Ge and diamond, and of HCl and HBr from Ge, with zero-point terms added and the lowest of our mechanisms for each, r²SCAN+rVV10 was off by 0.33 eV on average (15% of their mean size), and too high in 4. On the same structures the error was 0.34 eV (15%) in HSE06-D3(BJ), 0.43 eV (19%) in rev-vdW-DF2, 0.49 eV (21%) in RPBE. Of 8 differences over 0.3 eV between those cases, r²SCAN+rVV10 had the right sign in 8, and was off by 0.63 eV (39%) on average. Most of the references rest on desorption peaks with an assumed prefactor, and are uncertain by about 15%. The largest misses, on diamond, are each for one mechanism. RPBE has no dispersion term, so can put a state that dispersion binds, as it does a large adsorbed molecule, far too high. The methods' agreement is therefore also counted without it."}], "members": [{"member": "H", "r²SCAN+rVV10": 1.7, "HSE06-D3(BJ)": 1.71, "rev-vdW-DF2": 1.42, "RPBE": 1.47, "ωB97M-V on a cluster": 1.95}, {"member": "none", "r²SCAN+rVV10": 1.6, "HSE06-D3(BJ)": 1.61, "rev-vdW-DF2": 1.35, "RPBE": 1.41}], "agreement": {"margin": 0.03, "all methods but RPBE and ωB97M-V on a cluster": {"on_each_member's_sign": {"agree": 2, "disagree": 0}, "on_each_pair's_order": {"agree": 1, "disagree": 0}}, "all methods": {"on_each_member's_sign": {"agree": 2, "disagree": 0}, "on_each_pair's_order": {"agree": 1, "disagree": 0}}, "HSE06-D3(BJ) against r²SCAN+rVV10": {"on_each_member's_sign": {"agree": 2, "disagree": 0}, "on_each_pair's_order": {"agree": 1, "disagree": 0}, "mean_difference": 0.01, "mean_absolute_difference_as_percent_of_the_mean_size": 0.6, "mean_absolute_difference_in_changes_between_members_as_percent_of_their_mean_size": 0.0}, "rev-vdW-DF2 against r²SCAN+rVV10": {"on_each_member's_sign": {"agree": 2, "disagree": 0}, "on_each_pair's_order": {"agree": 1, "disagree": 0}, "mean_difference": -0.265, "mean_absolute_difference_as_percent_of_the_mean_size": 16.1, "mean_absolute_difference_in_changes_between_members_as_percent_of_their_mean_size": 30.0}, "RPBE against r²SCAN+rVV10": {"on_each_member's_sign": {"agree": 2, "disagree": 0}, "on_each_pair's_order": {"agree": 1, "disagree": 0}, "mean_difference": -0.21, "mean_absolute_difference_as_percent_of_the_mean_size": 12.7, "mean_absolute_difference_in_changes_between_members_as_percent_of_their_mean_size": 40.0}}}, {"quantity": "the largest rise on the whole way from the reactants to the products, any desorption included, in eV", "methods_and_checks": [{"for": ["H"], "about": "Plane-wave PAW DFT on slabs in the DFT code, with no zero-point terms. A learned potential proposed the structures, r²SCAN+rVV10 converged them, and any other method is a single point on those. This sort of step missed our check against measurements. Against 6 measured barriers to the desorption of H₂ from Si, Ge and diamond, and of HCl and HBr from Ge, with zero-point terms added and the lowest of our mechanisms for each, r²SCAN+rVV10 was off by 0.33 eV on average (15% of their mean size), and too high in 4. On the same structures the error was 0.34 eV (15%) in HSE06-D3(BJ), 0.43 eV (19%) in rev-vdW-DF2, 0.49 eV (21%) in RPBE. Of 8 differences over 0.3 eV between those cases, r²SCAN+rVV10 had the right sign in 8, and was off by 0.63 eV (39%) on average. Most of the references rest on desorption peaks with an assumed prefactor, and are uncertain by about 15%. The largest misses, on diamond, are each for one mechanism. RPBE has no dispersion term, so can put a state that dispersion binds, as it does a large adsorbed molecule, far too high. The methods' agreement is therefore also counted without it. A value “on a cluster” is a hybrid's on the slab, corrected to the named method on a cluster that is cut from it, and so isn't independent of that hybrid's."}, {"for": ["none"], "about": "Plane-wave PAW DFT on slabs in the DFT code, with no zero-point terms. A learned potential proposed the structures, r²SCAN+rVV10 converged them, and any other method is a single point on those. This sort of step missed our check against measurements. Against 6 measured barriers to the desorption of H₂ from Si, Ge and diamond, and of HCl and HBr from Ge, with zero-point terms added and the lowest of our mechanisms for each, r²SCAN+rVV10 was off by 0.33 eV on average (15% of their mean size), and too high in 4. On the same structures the error was 0.34 eV (15%) in HSE06-D3(BJ), 0.43 eV (19%) in rev-vdW-DF2, 0.49 eV (21%) in RPBE. Of 8 differences over 0.3 eV between those cases, r²SCAN+rVV10 had the right sign in 8, and was off by 0.63 eV (39%) on average. Most of the references rest on desorption peaks with an assumed prefactor, and are uncertain by about 15%. The largest misses, on diamond, are each for one mechanism. RPBE has no dispersion term, so can put a state that dispersion binds, as it does a large adsorbed molecule, far too high. The methods' agreement is therefore also counted without it."}], "members": [{"member": "H", "r²SCAN+rVV10": 1.96, "HSE06-D3(BJ)": 1.91, "rev-vdW-DF2": 1.53, "RPBE": 1.47, "ωB97M-V on a cluster": 2.02}, {"member": "none", "r²SCAN+rVV10": 1.79, "HSE06-D3(BJ)": 1.72, "rev-vdW-DF2": 1.4, "RPBE": 1.41}], "agreement": {"margin": 0.03, "all methods but RPBE and ωB97M-V on a cluster": {"on_each_member's_sign": {"agree": 2, "disagree": 0}, "on_each_pair's_order": {"agree": 1, "disagree": 0}}, "all methods": {"on_each_member's_sign": {"agree": 2, "disagree": 0}, "on_each_pair's_order": {"agree": 1, "disagree": 0}}, "HSE06-D3(BJ) against r²SCAN+rVV10": {"on_each_member's_sign": {"agree": 2, "disagree": 0}, "on_each_pair's_order": {"agree": 1, "disagree": 0}, "mean_difference": -0.06, "mean_absolute_difference_as_percent_of_the_mean_size": 3.2, "mean_absolute_difference_in_changes_between_members_as_percent_of_their_mean_size": 11.8}, "rev-vdW-DF2 against r²SCAN+rVV10": {"on_each_member's_sign": {"agree": 2, "disagree": 0}, "on_each_pair's_order": {"agree": 1, "disagree": 0}, "mean_difference": -0.41, "mean_absolute_difference_as_percent_of_the_mean_size": 21.9, "mean_absolute_difference_in_changes_between_members_as_percent_of_their_mean_size": 23.5}, "RPBE against r²SCAN+rVV10": {"on_each_member's_sign": {"agree": 2, "disagree": 0}, "on_each_pair's_order": {"agree": 1, "disagree": 0}, "mean_difference": -0.435, "mean_absolute_difference_as_percent_of_the_mean_size": 23.2, "mean_absolute_difference_in_changes_between_members_as_percent_of_their_mean_size": 64.7}}}, {"quantity": "the reaction energy, in eV", "methods_and_checks": [{"for": ["H"], "about": "Plane-wave PAW DFT on slabs in the DFT code, with no zero-point terms. A learned potential proposed the structures, r²SCAN+rVV10 converged them, and any other method is a single point on those. This sort of step missed our check against measurements. Against 6 measured barriers to the desorption of H₂ from Si, Ge and diamond, and of HCl and HBr from Ge, with zero-point terms added and the lowest of our mechanisms for each, r²SCAN+rVV10 was off by 0.33 eV on average (15% of their mean size), and too high in 4. On the same structures the error was 0.34 eV (15%) in HSE06-D3(BJ), 0.43 eV (19%) in rev-vdW-DF2, 0.49 eV (21%) in RPBE. Of 8 differences over 0.3 eV between those cases, r²SCAN+rVV10 had the right sign in 8, and was off by 0.63 eV (39%) on average. Most of the references rest on desorption peaks with an assumed prefactor, and are uncertain by about 15%. The largest misses, on diamond, are each for one mechanism. RPBE has no dispersion term, so can put a state that dispersion binds, as it does a large adsorbed molecule, far too high. The methods' agreement is therefore also counted without it. A value “on a cluster” is a hybrid's on the slab, corrected to the named method on a cluster that is cut from it, and so isn't independent of that hybrid's."}, {"for": ["none"], "about": "Plane-wave PAW DFT on slabs in the DFT code, with no zero-point terms. A learned potential proposed the structures, r²SCAN+rVV10 converged them, and any other method is a single point on those. This sort of step missed our check against measurements. Against 6 measured barriers to the desorption of H₂ from Si, Ge and diamond, and of HCl and HBr from Ge, with zero-point terms added and the lowest of our mechanisms for each, r²SCAN+rVV10 was off by 0.33 eV on average (15% of their mean size), and too high in 4. On the same structures the error was 0.34 eV (15%) in HSE06-D3(BJ), 0.43 eV (19%) in rev-vdW-DF2, 0.49 eV (21%) in RPBE. Of 8 differences over 0.3 eV between those cases, r²SCAN+rVV10 had the right sign in 8, and was off by 0.63 eV (39%) on average. Most of the references rest on desorption peaks with an assumed prefactor, and are uncertain by about 15%. The largest misses, on diamond, are each for one mechanism. RPBE has no dispersion term, so can put a state that dispersion binds, as it does a large adsorbed molecule, far too high. The methods' agreement is therefore also counted without it."}], "members": [{"member": "H", "r²SCAN+rVV10": 1.96, "HSE06-D3(BJ)": 1.91, "rev-vdW-DF2": 1.53, "RPBE": 1.29, "ωB97M-V on a cluster": 2.02}, {"member": "none", "r²SCAN+rVV10": 1.79, "HSE06-D3(BJ)": 1.72, "rev-vdW-DF2": 1.4, "RPBE": 1.14}], "agreement": {"margin": 0.03, "all methods but RPBE and ωB97M-V on a cluster": {"on_each_member's_sign": {"agree": 2, "disagree": 0}, "on_each_pair's_order": {"agree": 1, "disagree": 0}}, "all methods": {"on_each_member's_sign": {"agree": 2, "disagree": 0}, "on_each_pair's_order": {"agree": 1, "disagree": 0}}, "HSE06-D3(BJ) against r²SCAN+rVV10": {"on_each_member's_sign": {"agree": 2, "disagree": 0}, "on_each_pair's_order": {"agree": 1, "disagree": 0}, "mean_difference": -0.06, "mean_absolute_difference_as_percent_of_the_mean_size": 3.2, "mean_absolute_difference_in_changes_between_members_as_percent_of_their_mean_size": 11.8}, "rev-vdW-DF2 against r²SCAN+rVV10": {"on_each_member's_sign": {"agree": 2, "disagree": 0}, "on_each_pair's_order": {"agree": 1, "disagree": 0}, "mean_difference": -0.41, "mean_absolute_difference_as_percent_of_the_mean_size": 21.9, "mean_absolute_difference_in_changes_between_members_as_percent_of_their_mean_size": 23.5}, "RPBE against r²SCAN+rVV10": {"on_each_member's_sign": {"agree": 2, "disagree": 0}, "on_each_pair's_order": {"agree": 1, "disagree": 0}, "mean_difference": -0.66, "mean_absolute_difference_as_percent_of_the_mean_size": 35.2, "mean_absolute_difference_in_changes_between_members_as_percent_of_their_mean_size": 11.8}}}]}